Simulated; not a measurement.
{"formula": "CrRhO4", "space_group": "Cmmm", "property": "magnetic ordering temperature, exchange couplings and magnons", "method": {"name": "r²SCAN linear response, with a classical Monte Carlo", "program": "The DFT code and UppASD 6.0.2"}, "notes": ["The spins are turned slightly, with all the electrons free to relax, and the energy is mapped on E = −Σ J e·e over pairs of unit vectors, so a positive J favours parallel spins.", "The response leaves out the U with which the crystal was relaxed.", "The Curie–Weiss temperature is much rougher than an ordering temperature, and can have the wrong sign where couplings compete.", "A coupling's neighbours are the number of such pairs that an atom of its first site has, on average.", "An element's sites are numbered as they come in the structure.", "The remaining notes are on the crystal's structure and ground state.", "r²SCAN+U can choose the wrong magnetic order, or give one to a crystal that really has none."], "caution": "Some of these results are doubtful; see the notes after them.", "structure": {"cell": {"a": 6.296, "b": 6.311, "c": 3.011}, "sites": [["Cr", "2a", 0, 0, 0], ["Rh", "2c", 0.5, 0, 0.5], ["O", "4h", 0.1911, 0, 0.5], ["O", "4i", 0, 0.3003, 0]], "relaxed_in": "r²SCAN+U (U = 1 eV on Cr)", "starting_structure": "a calculated one, made by putting other elements into a structure from the Materials Project or the Crystallography Open Database and relaxing it with the learned potential PET-OMat"}, "values": {"curie_temperature_K": 373, "mean_field_temperature_K": 520, "curie_weiss_temperature_K": 520, "model_keeps_the_order": true, "magnon_bandwidth_meV": 231, "spin_wave_stiffness_meV_Å2": 735, "exchange_stiffness_pJ_per_m": 5.4, "mean_spins_by_hirshfeld_partitioning_μB": {"Cr": 2.08}, "chief_couplings": [{"pair": "Cr–Cr", "distance_Å": 3.01, "neighbours": 2, "J_meV": 41.2}, {"pair": "Cr–Cr", "distance_Å": 4.46, "neighbours": 4, "J_meV": 5.1}, {"pair": "Cr–Cr", "distance_Å": 5.38, "neighbours": 8, "J_meV": 1.6}, {"pair": "Cr–Cr", "distance_Å": 6.02, "neighbours": 2, "J_meV": -3.1}, {"pair": "Cr–Cr", "distance_Å": 6.3, "neighbours": 2, "J_meV": 1.5}, {"pair": "Cr–Cr", "distance_Å": 6.99, "neighbours": 4, "J_meV": 2.6}, {"pair": "Cr–Cr", "distance_Å": 6.99, "neighbours": 4, "J_meV": 1.8}]}, "ground_state": {"method": "r²SCAN+U", "program": "dft", "energy_above_hull_meV_per_atom": 4, "magnetic_order": "ferrimagnetic"}, "notes_on_the_results": {"notes": ["An oxide or a halide without a gap is often a false metal, whose couplings can be far from the real crystal's.", "In this calculation it is a metal. The moments on Rh (0.49 μB), O1 (0.11 μB) and O2 (0.14 μB) count as induced, and not as spins. Induced moments are by Hirshfeld's partitioning. The spins of Cr are given the atoms' own moments, by Hirshfeld's partitioning, since the DFT code's figure for the moment that turns with each is much smaller, or of the other sign. The magnons depend on that choice, and are rough.", "All of one atom's couplings add up to: Cr +134 meV. The model fades them out between 12 and 24 Å, and each sum is of the faded ones, though the chief couplings are given whole.", "In the model this order is stable against every small turn, so no spiral, canting or other order lies lower.", "The magnons are from linear spin-wave theory without anisotropy. Their stiffness is the geometric mean of three principal values that run from 540 to 990 meV Å². The stiffness is for the crystal's own net moment, which is 0.53 times the sum of the model's spins. The higher magnons would be broadened by the electrons' spin flips.", "The response is on a k-mesh of 1,458 points, with a smearing of 0.1 eV.", "A metal's distant couplings converge slowly. In our test on 142 metals of up to 16 atoms, by the force theorem, a k-mesh 1.5 times as fine, with the couplings faded out by 36 Å, changed the mean-field temperature by a median 1%. It changed those stiffnesses and magnon speeds that we would give as values by a median 3%, and one in ten by over 14%, and it reversed the order's stability against small turns in 9 of the metals.", "The remaining notes are on the crystal's structure and ground state.", "The crystal comes out as a metal with its U, which suits insulators: a U favours moments, and an order of charges or orbitals that would open a gap can be missed.", "The ground state leaves out spin–orbit coupling, which is strong on Rh, and can change or remove the moments, and with them the order and any gap."]}, "run_times": {"this_property": ["r²SCAN single point (6 atoms, 216 k-points, spin-polarised, light settings): 12 s on 4 vCPUs (AMD EPYC).", "r²SCAN single point with exchange couplings (6 atoms, 1,458 k-points, spin-polarised): 4.3 min on 4 vCPUs (Intel Xeon).", "UppASD, classical Heisenberg Monte Carlo temperature scan with the model's ground state and spin waves (1 spin and 477 couplings per cell, supercells of some thousands of spins): 6.8 min on 2 vCPUs (AMD EPYC).", "Together these used 32 vCPU-minutes."]}}